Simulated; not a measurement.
{"formula": "Nd4MnOSe6", "space_group": "P6_3mc", "property": "electric field gradients and quadrupole couplings", "method": {"name": "r²SCAN", "program": "our DFT code", "known_error": "In our tests on 74 crystals, none a known magnet or with a U, 83 quadrupole couplings lay typically 10% from the measured ones, but small ones can be far off, and in four salts with nearly degenerate d orbitals Fe's Mössbauer splittings were mostly 1.6 to 3 times too large."}, "notes": ["The gradients are for atoms at rest. Vzz is the tensor's principal value of largest size. A coupling is the size of eQVzz/h, for the isotope's tabulated quadrupole moment Q (Stone, IAEA, INDC(NDS)-0833, 2021). A site's number counts its element's sites in the structure's order.", "The gradients are those of the magnetic state, whose order, uneven filling of the orbitals or slight distortion can give a site a gradient or an asymmetry that the structure's symmetry forbids. Where it makes a site's atoms differ, the largest is given. An NQR line leaves out the hyperfine field of that order, which would split it.", "Any hyperfine field from the 4f moments of Nd is left out.", "The remaining notes are on the crystal's structure and ground state.", "Nd is calculated as trivalent, with its 4f electrons held in the core, so their moment and levels are left out. Its PAW file is pslibrary's, regenerated with an added f projector that was set by agreement with VASP.", "r²SCAN can choose the wrong magnetic order, or give one to a crystal that really has none."], "caution": "The crystal's structure or ground state is in some doubt; see the notes after the results.", "structure": {"cell": {"a": 9.671, "c": 7.012}, "sites": [["Nd", "2b", "1/3", "2/3", 0], ["Nd", "6c", 0.2008, 0.7992, 0.454], ["Mn", "2a", 0, 0, 0.2851], ["O", "2b", "1/3", "2/3", 0.3355], ["Se", "6c", 0.1266, 0.8734, 0.0587], ["Se", "6c", 0.4689, 0.5311, 0.7381]], "relaxed_in": "r²SCAN", "starting_structure": "a measured one from the Crystallography Open Database"}, "values": {"sites": {"Nd1": {"Vzz_1e21_V_per_m2": null}, "Nd2": {"Vzz_1e21_V_per_m2": null}, "Mn": {"Vzz_1e21_V_per_m2": 0.48, "asymmetry": 0.0, "Vzz_axis": "along c", "isotope": "55Mn", "quadrupole_coupling_size_MHz": 3.85, "highest_NQR_line_MHz": 1.15}, "O": {"Vzz_1e21_V_per_m2": 1.03, "asymmetry": 0.0, "isotope": "17O", "quadrupole_coupling_size_MHz": 0.64, "highest_NQR_line_MHz": 0.192}, "Se1": {"Vzz_1e21_V_per_m2": -7.49, "asymmetry": 0.27}, "Se2": {"Vzz_1e21_V_per_m2": 4.5, "asymmetry": 0.34}}}, "ground_state": {"method": "r²SCAN", "program": "our DFT code", "energy_above_hull_meV_per_atom": 18, "magnetic_order_without_4f_moments": "antiferromagnetic"}, "notes_on_the_results": {"notes": ["In 10²¹ V/m², Vzz comes out as −21.7 (asymmetry 0.00) at Nd1 and −12.7 (asymmetry 0.09) at Nd2. That isn't given as a value, since the 4f electrons are frozen as a round shell, which leaves out their own gradient.", "By Löwdin's projections, Mn's d orbitals hold 5.37 electrons, and dxy + dx²−y² − (dxz + dyz)/2 − dz² is +0.01, with z along the axis of Vzz. These counts move charge from anions to cations, so they compare only between sites with like neighbours, and to about 0.03 electron. A positive imbalance makes Vzz more positive, but uneven p orbitals, which aren't counted, often outweigh it.", "The remaining notes are on the crystal's structure and ground state.", "Without a U, the gap in r²SCAN of a compound with moments on an open d shell can be several times too narrow."]}, "run_times": {"this_property": ["Our DFT code, r²SCAN single point with electric field gradients (24 atoms, 96 k-points, spin-polarised): 58 s on 16 vCPUs (AMD EPYC).", "Our DFT code, r²SCAN single point (24 atoms, 96 k-points, spin-polarised): 93 s on 16 vCPUs (AMD EPYC).", "Together these used 40 vCPU-minutes."]}}